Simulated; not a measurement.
{"formula": "Cu2NiSn", "space_group": "Fm-3m", "property": "relaxed structure and ground state", "method": {"name": "PBE", "program": "dft", "in_general": "The crystal is relaxed with density functional theory in a plane-wave PAW code, using PBE, a GGA functional, with spin. DFT starts from a learned potential's guess (PET-MAD or PET-OMat) where that lies near the starting structure, and from the starting structure too where the guess goes far. A few collinear magnetic orders are tried wherever a moment survives, and the relaxation keeps the starting symmetry unless such an order lowers it. All this is at 0 K, for perfectly ordered crystals, without zero-point energy, spin–orbit coupling, a Hubbard U or long-range dispersion forces."}, "structure": {"cell": {"a": 6.078}, "sites": [["Cu", "8c", 0.25, 0.25, 0.25], ["Ni", "4a", 0, 0, 0], ["Sn", "4b", 0.5, 0.5, 0.5]], "relaxed_in": "PBE", "starting_structure": "a calculated one from the Materials Project", "before_relaxation": {"space_group": "Fm-3m", "cell": {"a": 6.051}, "sites": [["Cu", "8c", 0.25, 0.25, 0.25], ["Ni", "4a", 0, 0, 0], ["Sn", "4b", 0.5, 0.5, 0.5]]}}, "values": {"volume_Å3_per_atom": 14.04, "density_g_per_cm3": 9.01, "formation_energy_eV_per_atom": 0.049, "band_gap_eV": 0.0, "magnetic_order": "none"}, "notes_on_the_results": {"notes": ["Relaxed Cu₂NiSn: space group Fm-3m, 4 atoms in the primitive cell, 14.04 Å³ per atom, 9.01 g/cm³", "Neighbours: Cu has 4 Ni at 2.63 Å, 4 Sn at 2.63 Å and 6 Cu at 3.04 Å. Ni has 8 Cu at 2.63 Å and 6 Sn at 3.04 Å. Sn has 8 Cu at 2.63 Å and 6 Ni at 3.04 Å.", "Formation energy: 0.049 eV per atom, from fcc Cu (space group Fm-3m), ferromagnetic fcc Ni (space group Fm-3m) and grey Sn (space group Fd-3m).", "Magnetism: no moments. No lower state came from starting with parallel or opposed spins.", "Band gap (PBE): none, so it is a metal. The density of states at the Fermi level, averaged over about 0.1 eV, is 0.45 per eV per atom."]}, "run_times": {"this_calculation": ["The learned potential PET-OMat, first guess at the structure, which DFT may not use (4 atoms): 7 s on 4 vCPUs (Intel Xeon).", "PBE single point, 7 runs: from 3 s (4 atoms, 6×6×6 k-mesh, spin-polarised) to 5 s (8 atoms, 256 k-points, spin-polarised, light settings) on 4 vCPUs (AMD EPYC), summing to 25 s.", "PBE relaxation, 2 runs (4 atoms): 5 s (9×9×9 k-mesh, 4 steps) and 10 s (16×16×16 k-mesh, 5 steps) on 4 vCPUs (AMD EPYC).", "PBE single point with band energies (4 atoms, 9×9×9 k-mesh, bands at 132 k-points): 4 s on 4 vCPUs (AMD EPYC).", "Together these used 3.4 vCPU-minutes."]}}